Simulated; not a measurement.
{"formula": "MnSnF4", "space_group": "I4_1md", "property": "altermagnetism and spin splitting", "method": {"name": "r²SCAN+U (U = 1.7 eV on Mn)", "program": "dft", "known_error": "Its classing of a given order agreed with a second analysis for all 137 antiferromagnets in our tests, and r²SCAN overstated the largest splitting by 40% in the one metal that we set against photoemission (Yang et al., arXiv:2405.12575)."}, "notes": ["The remaining notes are on the crystal's structure and ground state.", "In our tests on five chlorides and bromides, the gap in r²SCAN with a U was up to 1.5 eV too narrow. We have tested no fluoride, whose gap may be several eV too narrow.", "r²SCAN+U can choose the wrong magnetic order, or give one to a crystal that really has none."], "caution": "The crystal's structure or ground state is in some doubt; see the notes after the results.", "structure": {"cell": {"a": 7.276, "c": 7.194}, "sites": [["Mn", "4a", 0, 0, 0], ["Sn", "4a", 0, 0, 0.5025], ["F", "8b", 0, 0.1801, 0.7596], ["F", "8b", 0, 0.2061, 0.2064]], "relaxed_in": "r²SCAN+U (U = 1.7 eV on Mn)", "starting_structure": "a calculated one from the Alexandria database"}, "values": {"is_altermagnet": true, "largest_spin_moment_within_a_sphere_μB": 4.26, "wave_type": "d", "mean_splitting_in_the_top_1_eV_of_filled_states_eV": 0.095, "mean_splitting_in_the_bottom_1_eV_of_empty_states_eV": 0.025, "largest_splitting_in_those_filled_states_eV": 0.44, "is_clearly_below_other_sorts_of_order": true, "best_other_order_less_best_altermagnet_meV_per_magnetic_atom": 2.8}, "ground_state": {"method": "r²SCAN+U", "program": "dft", "energy_above_hull_meV_per_atom": 104, "magnetic_order": "antiferromagnetic"}, "notes_on_the_results": {"notes": ["In the calculated order, spins are opposed in all of the Mn–Mn pairs at 4.06 Å. The real crystal's pattern can be another.", "It is an altermagnet, of d-wave type. No translation or inversion takes one spin's atoms to the other's, but a fourfold screw rotation does. So the two spins' bands are split, with a sign that changes across two surfaces through Γ. Of the orders that were searched, the best that isn't an altermagnet lies 2.8 meV per Mn higher. That compares the best order of each sort on the structure and k-points of the search's rougher runs, and so leaves out what each gains by relaxing. An order that alternates from cell to cell is no altermagnet. For each of the 3 distinct ways to double the cell, the one that is most like this order was also run, with no atom moved from this order's own relaxed structure. The lowest of those, which alternates across the (101) planes, lies 2.8 meV per Mn higher. The energy that is given for the best other order counts the lowest of the doubled cells too.", "The splittings leave out spin–orbit coupling, and are between each band and the same band of the other spin at its k-point. A mean splitting is over a mesh of 1,009 k-points that is skewed to keep off the planes where symmetry allows no splitting. The largest splitting found in the top 1 eV of the filled states is 0.44 eV, between −0.89 and −0.45 eV from the valence top, at a point near k = (0.58, 0, 0). Bands are paired in order of energy, which understates a splitting where they cross. Here k is in the reciprocal axes of the conventional cell.", "The remaining notes are on the crystal's structure and ground state.", "Another structure of this formula, one from Alexandria in space group P-1, lies 86 meV per atom below the crystal."]}, "run_times": {"this_property": ["r²SCAN+U single point with band energies (12 atoms, 192 k-points, bands at 504 k-points, spin-polarised): 97 s on 16 vCPUs (Intel Xeon).", "r²SCAN+U single point (12 atoms, 128 k-points, spin-polarised): 36 s on 4 vCPUs (Intel Xeon).", "r²SCAN+U single point, 3 runs (24 atoms, 64 k-points, spin-polarised): 20 to 35 s each on 16 vCPUs (Intel Xeon), summing to 76 s.", "Together these used 49 vCPU-minutes."]}}